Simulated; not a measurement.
{"formula": "Ba2TbNbO6", "space_group": "I4/m", "property": "relaxed structure and ground state", "method": {"name": "r²SCAN+D3", "program": "our DFT code", "in_general": "The crystal is relaxed with density functional theory in our DFT code, a plane-wave PAW code, using r²SCAN+D3, with spin. That is r²SCAN, a meta-GGA functional, with the D3(BJ) correction for dispersion forces. DFT starts from a learned potential's guess (PET-MAD or PET-OMat) where that lies near the starting structure, and from the starting structure too where the guess goes far. A few collinear magnetic orders are tried wherever a moment survives, and the relaxation keeps the starting symmetry unless such an order lowers it. All this is at 0 K, for perfectly ordered crystals, without zero-point energy, spin–orbit coupling or a Hubbard U. D3 adds an attraction between pairs of atoms, whose strength goes by their elements and their numbers of neighbours. It is used with Becke–Johnson damping and without its three-body term. D4 has one, but its pair terms differ too, since they depend on charges and have other fitted numbers. In the binding between layers, chains or molecules, that difference outweighed the triples in about half of 38 crystals that we compared. For some elements the pairs' strength can change abruptly with the number of neighbours, which put steps of up to 75 meV per atom in the energies of their measured crystals as we scaled the cells. Such steps turned up with Cr, Mn, Fe, Co, Ni, Ge, Mo, Tc, Ru, Pd, In, Sn, W, Re, Tl and Pb, though seldom with some of them.", "caveats": ["Holding 4f in the core leaves false steps in formation energy. Beyond La's own error against measurement, our sesquioxides in plain r²SCAN are bound too weakly by 0.4 eV for each Pr, 0.25 for Nd and 0.1 for Sm, and too strongly by up to 0.1 for Tb to Er and 0.2 for Tm.", "The steps are smaller in alloys. The energy above competing phases mostly cancels these steps. A frozen 4f shell overstates the lanthanides' contraction. In our r²SCAN tests against measured cells, insulators' volumes were typically 2% too large with Pr or Nd and 1 to 2% too small with Dy to Tm, against 0.5% too large with Y, La or Lu.", "Tb's filled 4f level can really lie above the anions' bands, and narrow the gap greatly. Tb₂O₃'s measured optical gap is 3.8 eV (quoted by Gillen et al., arXiv:1208.0503), while in our test HSE06 gave 5.1 with that shell frozen.", "Our PAW files hold the 4f electrons of Tb in the core, as those of a trivalent ion, so its 4f moments and levels are left out unless a method treats that shell by name."]}, "notes": ["Tb is calculated as trivalent, with its 4f electrons held in the core, so their moment and levels are left out. Its PAW file is pslibrary's, regenerated by Quantum ESPRESSO 7.5's atomic code with an added f projector that was set by agreement with VASP.", "Holding 4f in the core leaves false steps in formation energy. Beyond La's own error against measurement, our sesquioxides in plain r²SCAN are bound too weakly by 0.4 eV for each Pr, 0.25 for Nd and 0.1 for Sm, and too strongly by up to 0.1 for Tb to Er and 0.2 for Tm. Gd's and Lu's, with 4f in the valence, are 0.15 and 0.2 too weak on that scale. The steps are smaller in alloys. The energy above competing phases mostly cancels these steps. A frozen 4f shell overstates the lanthanides' contraction. In our r²SCAN tests against measured cells, insulators' volumes were typically 2% too large with Pr or Nd and 1 to 2% too small with Dy to Tm, against 0.5% too large with Y, La or Lu. Tb's filled 4f level can really lie above the anions' bands, and narrow the gap greatly. Tb₂O₃'s measured optical gap is 3.8 eV (quoted by Gillen et al., arXiv:1208.0503), while in our test HSE06 gave 5.1 with that shell frozen."], "structure": {"cell": {"a": 5.955, "c": 8.5}, "sites": [["Ba", "4d", 0, 0.5, 0.25], ["Tb", "2a", 0, 0, 0], ["Nb", "2b", 0, 0, 0.5], ["O", "4e", 0, 0, 0.2649], ["O", "8h", 0.2324, 0.2984, 0]], "relaxed_in": "r²SCAN+D3", "starting_structure": "a measured one from the Crystallography Open Database", "before_relaxation": {"space_group": "I4/m", "cell": {"a": 5.984, "c": 8.482}, "sites": [["Ba", "4d", 0, 0.5, 0.25], ["Tb", "2a", 0, 0, 0], ["Nb", "2b", 0, 0, 0.5], ["O", "4e", 0, 0, 0.271], ["O", "8h", 0.242, 0.292, 0]]}}, "values": {"volume_Å3_per_atom": 15.07, "density_g_per_cm3": 6.86, "band_gap_eV": 3.62, "least_direct_gap_eV": 3.64, "magnetic_order_without_4f_moments": "none"}, "measured": ["Measured at an unlisted temperature: a = 5.984 Å and c = 8.482 Å (Fu and IJdo, Journal of Solid State Chemistry 179, 1022, 2006; COD 1528501). The relaxed volume is 0.8% smaller. In the measured cell, the relaxed fractional coordinates put every atom within 0.07 Å of its measured place."], "notes_on_the_results": {"notes": ["Relaxed Ba₂TbNbO₆: space group I4/m, 10 atoms in the primitive cell, 15.07 Å³ per atom, 6.86 g/cm³", "Neighbours: Ba has 12 O (4 at 2.81, 4 at 2.98 and 4 at 3.20 Å) [BaO₁₂ cuboctahedron]. Tb has 6 O at 2.25 Å [TbO₆ octahedron]. Nb has 6 O at 2.00 Å [NbO₆ octahedron]. O1 has 1 Nb at 2.00 Å, 1 Tb at 2.25 Å and 4 Ba at 2.98 Å. O2 has 1 Nb at 2.00 Å, 1 Tb at 2.25 Å and 4 Ba (2 at 2.81 and 2 at 3.20 Å). The shortest Ba–Tb distance is 3.66 Å and Ba–Nb 3.66 Å.", "Formation energy: −3.434 eV per atom, from bcc Ba (space group Im-3m), hcp Tb (space group P6_3/mmc; taken without spin, though weak 5d moments would lower it by about 20 meV per atom), bcc Nb (space group Im-3m) and O₂ molecules.", "Magnetism: no moments survive from a start with parallel spins. Tb's 4f moment is left out, since its 4f electrons are held in the core.", "Band gap (r²SCAN+D3): 3.62 eV, indirect, from the zone-boundary point k = (0, 0, 1) to the zone-boundary point k = (0.5, 0.5, 0). The least direct gap is 3.64 eV, at the zone-boundary point k = (0.5, 0.5, 0). Here k is in the reciprocal axes of the conventional cell."]}, "run_times": {"this_calculation": ["Our DFT code, r²SCAN+D3 single point, 2 runs (10 atoms): 8 s (245 k-points) and 13 s (4×4×4 k-mesh, spin-polarised) on 4 vCPUs (AMD EPYC).", "Our DFT code, r²SCAN+D3 relaxation (10 atoms, 4×4×4 k-mesh, 5 steps): 15 s on 4 vCPUs (AMD EPYC).", "Our DFT code, r²SCAN+D3 single point with band energies, 2 runs (10 atoms, 4×4×4 k-mesh): 7 s (bands at 39 k-points) and 9 s (bands at 77 k-points) on 4 vCPUs (AMD EPYC).", "s-dftd3, D3 dispersion energies at several volumes (10 atoms): 1 s on 4 vCPUs (AMD EPYC).", "Together these used 3.5 vCPU-minutes."]}}